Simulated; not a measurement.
{"formula": "Cs3RuF6", "space_group": "C2/m", "property": "electric field gradients and quadrupole couplings", "method": {"name": "r²SCAN", "program": "dft", "known_error": "In our tests on 74 crystals, none a known magnet or with a U, 83 quadrupole couplings lay typically 10% from the measured ones, but small ones can be far off, and in four salts with nearly degenerate d orbitals Fe's Mössbauer splittings were mostly 1.6 to 3 times too large."}, "notes": ["The gradients are for atoms at rest. Vzz is the tensor's principal value of largest size. A coupling is the size of eQVzz/h, for the isotope's tabulated quadrupole moment Q (Stone, IAEA, INDC(NDS)-0833, 2021). A site's number counts its element's sites in the structure's order.", "The gradients are those of the magnetic state, whose order, uneven filling of the orbitals or slight distortion can give a site a gradient or an asymmetry that the structure's symmetry forbids. Where it makes a site's atoms differ, the largest is given. An NQR line leaves out the hyperfine field of that order, which would split it.", "The remaining notes are on the crystal's structure and ground state.", "r²SCAN can choose the wrong magnetic order, or give one to a crystal that really has none."], "caution": "The crystal's structure or ground state is in some doubt; see the notes after the results.", "structure": {"cell": {"a": 11.371, "b": 6.531, "c": 6.947, "beta": 123.33}, "sites": [["Cs", "2a", 0, 0, 0], ["Cs", "4i", 0.2379, 0, 0.7309], ["Ru", "2d", 0, 0.5, 0.5], ["F", "4i", 0.3, 0, 0.2295], ["F", "8j", 0.0447, 0.2825, 0.3441]], "relaxed_in": "r²SCAN", "starting_structure": "a calculated one from the Alexandria database"}, "values": {"sites": {"Cs1": {"Vzz_1e21_V_per_m2": -6.56, "asymmetry": 0.18, "Vzz_axis": "at 45° to its shortest bond (to F)", "isotope": "133Cs", "quadrupole_coupling_size_MHz": 0.544, "highest_NQR_line_MHz": 0.116}, "Cs2": {"Vzz_1e21_V_per_m2": 2.07, "asymmetry": 0.44, "Vzz_axis": "at 59° to its shortest bond (to F)", "isotope": "133Cs", "quadrupole_coupling_size_MHz": 0.172, "highest_NQR_line_MHz": 0.036}, "Ru": {"Vzz_1e21_V_per_m2": 19.6, "asymmetry": 0.62, "isotope": "101Ru", "quadrupole_coupling_size_MHz": 218, "highest_NQR_line_MHz": 61.4}, "F1": {"Vzz_1e21_V_per_m2": 10.7, "asymmetry": 0.24}, "F2": {"Vzz_1e21_V_per_m2": 10.7, "asymmetry": 0.17}}}, "ground_state": {"method": "r²SCAN", "program": "dft", "energy_above_hull_meV_per_atom": 13, "magnetic_order": "ferromagnetic", "kind_of_order_is_decided_in_this_method": false}, "notes_on_the_results": {"notes": ["The remaining notes are on the crystal's structure and ground state.", "Learned potentials relaxed some other structures of this formula and put them higher, and DFT didn't calculate them, so one may still be lower.", "The magnetic order is undecided, since the lowest states are too close to rank with confidence.", "Without a U, the gap in r²SCAN of a compound with moments on an open d shell can be several times too narrow.", "The ground state leaves out spin–orbit coupling, which is strong on Ru, and can change or remove the moments, and with them the order and any gap."]}, "run_times": {"this_property": ["r²SCAN single point with electric field gradients (10 atoms, 196 k-points, spin-polarised): 29 s on 16 vCPUs (Intel Xeon)."]}}